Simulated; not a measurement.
{"formula": "CaSn2Se3", "space_group": "Immm", "property": "electronic permittivity and Born charges", "method": {"name": "HSE06 perturbation theory, with the ions held, on the structure from r²SCAN+rVV10", "program": "dft", "known_error": "In our tests of HSE06 on 19 crystals without moments, the electronic permittivity was typically 2% from the measured one, and at worst 35% too low."}, "notes": ["The indices and the reflectance, at normal incidence, hold well below the gap and above the vibrations, and the polarisability is by Clausius and Mossotti's relation. A single permittivity is a mean over directions, and the single index and the reflectance follow from the mean electronic permittivity. The principal indices are listed lowest first, and the birefringence is their spread.", "Tensors have x along a and y in the plane of a and b, and a Born tensor is that of the atom at its site's listed position, with a row for each direction of the field. An element's sites are numbered in the structure's order.", "The structure's stability wasn't tested in HSE06.", "The values leave out spin–orbit coupling."], "caution": "Some of these results are doubtful; see the notes after them.", "structure": {"cell": {"a": 4.226, "b": 5.968, "c": 12.741}, "sites": [["Ca", "2a", 0, 0, 0], ["Sn", "4i", 0, 0, 0.3342], ["Se", "2d", 0.5, 0, 0.5], ["Se", "4j", 0.5, 0, 0.1629]], "relaxed_in": "r²SCAN+rVV10", "starting_structure": "a calculated one from the Alexandria database"}, "values": {"electronic_permittivity": 15.0, "refractive_index": 3.87, "principal_refractive_indices": [3.463, 3.597, 4.48], "birefringence": 1.017, "reflectance_below_the_gap": 0.348, "electronic_polarisability_Å3_per_formula_unit": 31.6, "electronic_permittivity_tensor": [[12.9, 0, 0], [0, 20.1, 0], [0, 0, 12.0]], "born_charges_e": [{"site": "Ca", "mean": 2.29, "tensor": [[2.27, 0, 0], [0, 1.67, 0], [0, 0, 2.94]]}, {"site": "Sn", "mean": 5.06, "tensor": [[4.94, 0, 0], [0, 6.08, 0], [0, 0, 4.15]]}, {"site": "Se1", "mean": -3.52, "tensor": [[-4.79, 0, 0], [0, -1.72, 0], [0, 0, -4.05]]}, {"site": "Se2", "mean": -4.44, "tensor": [[-3.68, 0, 0], [0, -6.05, 0], [0, 0, -3.6]]}]}, "ground_state": {"method": "r²SCAN+rVV10", "program": "dft", "energy_above_hull_meV_per_atom": 54, "magnetic_order": "none"}, "notes_on_the_results": {"notes": ["Those differ slightly, which adds to the error of any difference between the runs, and can by itself fail a check.", "The field's first k-mesh was too coarse, so HSE06's response is from a finer one.", "Where the gap without exact exchange is narrow or closed, as it is here, HSE06's electronic permittivity can be far off.", "The remaining notes are on the crystal's structure and ground state.", "At its size, the gap in r²SCAN+rVV10 is typically 20 to 40% too narrow, by our tests, and can be under half the real one."]}, "run_times": {"this_property": ["HSE06 single point (6 atoms, 48 k-points): 14 s on 16 vCPUs (Intel Xeon).", "HSE06 DFPT permittivity and Born charges with their ground state (6 atoms, 48 k-points): 13 min on 16 vCPUs (Intel Xeon).", "r²SCAN DFPT permittivity and Born charges with their ground state (6 atoms, 48 k-points): 2.1 min on 4 vCPUs (Intel Xeon).", "r²SCAN DFPT permittivity and Born charges with their ground state (6 atoms, 243 k-points, 576-point k-mesh for the density and further k-points of its own for the field's response): 26 s on 16 vCPUs (AMD EPYC).", "HSE06 DFPT permittivity and Born charges with their ground state (6 atoms, 243 k-points, further k-points of its own for the field's response): 3.9 min on 32 vCPUs (Intel Xeon).", "Together these used 5.9 vCPU-hours."]}}